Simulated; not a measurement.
{"formula": "BaAuGa2Sn", "space_group": "Imm2", "property": "relaxed structure and formation energy", "method": {"name": "r²SCAN", "program": "our DFT code", "known_error": "On alloys and other crystals with few anions or none in our tests, it missed measured formation enthalpies by 0.05 eV per atom and volumes by 1.5% on average. Its competing phases and elements may have used any of our builds. Put on one zero, their energies agreed within 0.13 meV per atom in nine of ten, but about one magnetic run in fifty ended in another state."}, "notes": ["A learned potential took the relaxation's first steps, and DFT finished it. No distortion of lower symmetry was looked for, except any that an order of spins or orbitals brings, so the crystal may be unstable against one.", "The values with spin–orbit coupling rest on a further run, with no atom moved. All the others leave it out. In our tests on six compounds, our DFT code and VASP differed by 0.01 eV per atom on average in the coupling's effect on the formation energy.", "The hull is built from a list of measured and predicted phases of these elements, in the same method. Most of those were relaxed by a learned potential and then loosely by DFT, which in a few left the potential's cell as it was.", "In our tests the cohesive energies of 22 transition metals missed by 0.4 eV per atom on average, and a compound carries its elements' errors in proportion.", "The states at the Fermi level are averaged over about 0.1 eV.", "A label such as Ga1 counts that element's sites, in the structure's order.", "The formation energy is relative to bcc Ba, fcc Au, α-Ga and grey Sn.", "r²SCAN puts grey tin, the reference for Sn, about 0.1 eV per atom too far below white tin, the metal (against the real difference in Mehl et al., arXiv:2010.07168). So a metal's formation energy can be about 0.1 eV too high for each Sn atom, as our fit to measured intermetallics also finds, with a wide scatter. That changes its energy above the hull only where elemental Sn is a competing phase."], "structure": {"cell": {"a": 4.594, "b": 4.767, "c": 11.188}, "sites": [["Ba", "2a", 0, 0, 0], ["Au", "2a", 0, 0, 0.373], ["Ga", "2a", 0, 0, 0.604], ["Ga", "2b", 0, 0.5, 0.7462], ["Sn", "2b", 0, 0.5, 0.2471]], "relaxed_in": "r²SCAN", "before_relaxation": {"source": "a calculated one from the Alexandria database", "space_group": "Imm2", "cell": {"a": 4.661, "b": 4.795, "c": 11.327}, "sites": [["Ba", "2a", 0, 0, 0], ["Au", "2a", 0, 0, 0.3742], ["Ga", "2a", 0, 0, 0.6035], ["Ga", "2b", 0, 0.5, 0.7475], ["Sn", "2b", 0, 0.5, 0.2471]]}}, "values": {"formation_energy_eV_per_atom": -0.58, "energy_above_hull_meV_per_atom": 11, "cohesive_energy_eV_per_atom": 3.46, "band_gap_eV": 0.0, "states_at_fermi_level_per_eV_per_atom": 0.35, "unenhanced_sommerfeld_coefficient_mJ_per_K2_per_mol_of_atoms": 0.82, "density_g_per_cm3": 8.03, "volume_Å3_per_atom": 24.5, "magnetic_order": "none", "formation_energy_with_spin_orbit_eV_per_atom": -0.59, "band_gap_with_spin_orbit_eV": 0.0, "states_at_fermi_level_with_spin_orbit_per_eV_per_atom": 0.34, "dimensions_of_bonding": 3, "is_polar": true, "nearest_neighbours_Å": {"Au–Ga": 2.58, "Au–Sn": 2.77, "Ba–Ga": 3.51}, "neighbours": {"Ba": "8 Ga (4 at 3.51, 2 at 3.59 and 2 at 3.71 Å), 4 Au at 3.60 Å and 4 Sn (2 at 3.64 and 2 at 3.65 Å)", "Au": "3 Ga (1 at 2.58 and 2 at 2.70 Å), 2 Sn at 2.77 Å and 4 Ba at 3.60 Å", "Ga1": "1 Au at 2.58 Å, 2 Sn at 2.80 Å, 2 Ga at 2.87 Å and 4 Ba at 3.51 Å", "Ga2": "2 Au at 2.70 Å, 2 Ga at 2.87 Å, 4 Sn at 3.31 Å and 4 Ba (2 at 3.59 and 2 at 3.71 Å) [distorted cuboctahedron]", "Sn": "2 Au at 2.77 Å, 6 Ga (2 at 2.80 and 4 at 3.31 Å) and 4 Ba (2 at 3.64 and 2 at 3.65 Å) [distorted cuboctahedron]"}, "lowest_mixture_of_other_formulas": [{"formula": "Ba2Au3GaSn4", "space_group": "P-4m2", "share_of_atoms": 0.5, "formation_energy_eV_per_atom": -0.611, "structure_is_from": "Alexandria"}, {"formula": "BaGa4", "space_group": "I4/mmm", "share_of_atoms": 0.25, "formation_energy_eV_per_atom": -0.509, "structure_is_from": "the Materials Project"}, {"formula": "BaAuGa3", "space_group": "Cmcm", "share_of_atoms": 0.25, "formation_energy_eV_per_atom": -0.594, "structure_is_by_analogy": true}], "energy_above_that_mixture_meV_per_atom": 2}, "notes_on_the_results": {"notes": ["The crystal lies 11 meV per atom above another structure of this formula, one built by analogy with a form of BaAuIn₂Sn, in space group I4mm. That structure has a formation energy of −0.591 eV per atom and 24.8 Å³ per atom, and is listed with 5 atoms in its primitive cell. On its own mesh of k-points, that structure's gap is zero in r²SCAN.", "No moments survive from a start with parallel spins."]}, "run_times": {"relaxation_and_ground_state": ["The learned potential PET-MAD, first guess at the structure, which DFT may not use (5 atoms): 11 s on 4 vCPUs (AMD EPYC).", "Our DFT code, r²SCAN single point, 4 runs (5 atoms): from 9 s (256 k-points, light settings) to 25 s (864 k-points) on 4 vCPUs (AMD EPYC), summing to 63 s.", "Our DFT code, r²SCAN relaxation (5 atoms, 320 k-points, 6 steps): 28 s on 4 vCPUs (AMD EPYC).", "Our DFT code, r²SCAN relaxation (5 atoms, 864 k-points, 5 steps): 16 s on 16 vCPUs (AMD EPYC).", "Our DFT code, r²SCAN single point with band energies (5 atoms, 432 k-points, bands at 258 k-points): 40 s on 4 vCPUs (AMD EPYC).", "Our DFT code, r²SCAN single point with density of states (5 atoms, 147 k-points, 1,176-point k-mesh for the density of states): 30 s on 4 vCPUs (AMD EPYC).", "Our DFT code, r²SCAN+SOC single point with density of states (5 atoms, 147 k-points, 1,176-point k-mesh for the density of states): 31 s on 16 vCPUs (AMD EPYC).", "Together these used 24 vCPU-minutes."]}}